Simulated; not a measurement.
{"formula": "ZnF2", "space_group": "P4_2/mnm", "property": "the elastic constants, and the bulk, shear and Young's moduli", "method": {"name": "small strains, starting from the crystal as relaxed in revTPSS", "program": "VASP 6.6.1", "run_in": "revTPSS", "as_run": ["VASP strained the relaxed crystal, in revTPSS."], "in_general": "The cell is strained slightly along each independent direction, its atoms are relaxed, and the elastic constants are read from the stresses, in the ground state's own method and magnetic order. The moduli are Hill's means for a dense polycrystal at 0 K. They say how a perfect crystal gives at first, and nothing of when it yields or breaks. Our DFT code, VASP or ABINIT gives the forces and stresses, and our own scripts fit the constants to them. Outside our DFT code they also relax the atoms, and they correct VASP's stress for its cutoff."}, "notes": ["VASP strained the relaxed crystal, in revTPSS."], "values": {"bulk_modulus_in_GPa": 108, "shear_modulus_in_GPa": 37, "Young's_modulus_in_GPa": 98}, "structure": {"cell": {"a": 4.753, "c": 3.146}, "sites": [["Zn", "2a", 0, 0, 0], ["F", "4f", 0.3041, 0.3041, 0]], "relaxed_in": "revTPSS", "starting_structure": "a measured one from the Crystallography Open Database"}, "notes_on_the_results": {"notes": ["Elastic constants in GPa (atoms relaxed under strains of about 1%, x along a and y in the plane of a and b): C₁₁ = 126, C₁₂ = 92.4, C₁₃ = 90.1, C₃₃ = 191, C₄₄ = 34.2, C₆₆ = 80.6.", "A polycrystal, by Hill's mean: bulk modulus 108 GPa, shear modulus 36.5 GPa, Young's modulus 98.4 GPa, Poisson's ratio 0.35."]}, "run_times": {"this_calculation": ["The learned potential PET-OMat, finite-difference Hessian to precondition DFT's relaxation, 4 runs (6 atoms): 9 to 10 s each on 4 vCPUs (AMD EPYC), summing to 37 s.", "VASP, revTPSS relaxation in a fixed cell for the elastic constants, 2 runs (6 atoms, 250 k-points): 77 s (2 steps) and 99 s (4 steps) on 16 vCPUs.", "VASP, revTPSS relaxation in a fixed cell for the elastic constants, 2 runs (6 atoms, 250 k-points): 84 s (2 steps) and 2.3 min (4 steps) on 4 vCPUs (Intel Xeon).", "Together these used 64 vCPU-minutes."]}}